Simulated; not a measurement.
{"formula": "BaSrMnWO6", "space_group": "F-43m", "property": "magnetic ground state among collinear orders", "method": {"name": "r²SCAN+U (U = 1.7 eV on Mn and 3 eV on W)", "program": "dft", "known_error": "On oxides and halides with a U in our tests, it told rightly whether a magnet has a net moment or is an antiferromagnet in 158 of 184, missed measured ordered moments by 0.3 μB on average, and gave an order to 10 of 11 that really have none. Its competing phases and elements may have used one too. Put on one zero, their energies agreed within 0.13 meV per atom in nine of ten, but about one magnetic run in fifty ended in another state."}, "notes": ["The moments are spins alone, and a site's is that within a sphere whose radius is about 0.4 of its atom's shortest bond.", "The values with spin–orbit coupling rest on a further run, with no atom moved and the spins started along c. All the others leave it out.", "In our tests on oxides of divalent Mn or Ni, the gap in r²SCAN with a U was mostly too narrow, by up to 1.8 eV."], "caution": "Some of these results are doubtful; see the notes after them.", "values": {"magnetic_order": "antiferromagnetic", "kind_of_order_is_decided_in_this_method": true, "net_moment_μB_per_formula_unit": 0.0, "site_moments_μB": {"Mn": [4.2, -4.2]}, "with_spin_orbit": {"sizes_of_spin_moments_μB": {"Mn": 4.2}}, "without_it_on_the_same_k_points": {"sizes_of_spin_moments_μB": {"Mn": 4.2}}, "list_of_orders": [{"order": "the ground state's order (spins opposed in half of the Mn–Mn pairs at 5.76 Å)", "energy_meV_per_magnetic_atom": -10.6}, {"order": "spins opposed in 2/3 of the Mn–Mn pairs at 5.76 Å", "energy_meV_per_magnetic_atom": -7.6}, {"order": "parallel spins", "energy_meV_per_magnetic_atom": 0}]}, "structure": {"cell": {"a": 8.142}, "sites": [["Ba", "4a", 0, 0, 0], ["Sr", "4b", 0.5, 0.5, 0.5], ["Mn", "4c", 0.25, 0.25, 0.25], ["W", "4d", 0.75, 0.75, 0.75], ["O", "24g", 0.5141, 0.25, 0.25]], "relaxed_in": "r²SCAN+U (U = 1.7 eV on Mn and 3 eV on W)", "starting_structure": "a calculated one from the Materials Project"}, "ground_state": {"method": "r²SCAN+U", "program": "dft", "energy_above_hull_meV_per_atom": 19}, "notes_on_the_results": {"notes": ["By their coarse meshes of k-points, the list's energies can be several meV off.", "Spins are opposed in half of the Mn–Mn pairs at 5.76 Å and in all at 8.14 Å. The spins form alternating (111) layers, 4.7 Å apart.", "This is the lowest state found from three collinear starts. The list's distances and energies, per Mn, are from rougher runs with fewer k-points, on the structure relaxed from parallel spins. With the full k-points, and relaxed only where that promised a gain, this state lies 10.5 meV per Mn below parallel spins. Relaxing this order promised next to no gain, so its structure is the one to which the parallel start relaxed."]}}